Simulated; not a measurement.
{"formula": "Ba2SrAg", "space_group": "P4mm", "property": "plasma frequency and Fermi velocity", "method": {"name": "r²SCAN", "program": "The DFT code and BoltzTraP2 26.3.1", "known_error": "In our tests on 28 metals, its plasma frequencies missed the measured ones by 13% in the median and were mostly too high, most of all in the magnets Fe and FeSn, at 1.7 and 2.6 times the measured."}, "notes": ["BoltzTraP2 interpolated the bands from 115 irreducible k-points. The sums over the Fermi surface are at 300 K, without spin–orbit coupling. The plasma frequency is Drude's, unscreened. All electrons are taken to have one mean free path λ, which isn't calculated. Correlations that make electrons heavier are left out.", "These are the figures of the magnetic order that is given, and can change much with that order."], "structure": {"cell": {"a": 4.106, "c": 11.037}, "sites": [["Ba", "1a", 0, 0, 0], ["Ba", "1b", 0.5, 0.5, 0.3379], ["Sr", "1a", 0, 0, 0.656], ["Ag", "1b", 0.5, 0.5, 0.8158]], "relaxed_in": "r²SCAN", "starting_structure": "a calculated one from the Alexandria database"}, "values": {"plasma_frequency_eV": 2.31, "rms_fermi_velocity_1e5_m_per_s": 4.26, "resistivity_times_mean_free_path_1e-16_ohm_m2": 40.9, "lowest_plasma_frequency_eV": 1.36, "highest_plasma_frequency_eV": 2.66, "resistivity_times_mean_free_path_along_best_axis_1e-16_ohm_m2": 30.9, "resistivity_times_mean_free_path_along_worst_axis_1e-16_ohm_m2": 117, "spin_polarisation_of_current_percent": 3}, "ground_state": {"method": "r²SCAN", "program": "dft", "energy_above_hull_meV_per_atom": null, "magnetic_order": "ferrimagnetic"}, "notes_on_the_results": {"notes": ["The plasma frequency is 2.66 eV in the ab plane and 1.36 along c, with a root mean square of 2.31.", "The resistivity times λ is 30.9 × 10⁻¹⁶ Ω m² in the ab plane and 117 along c, with a harmonic mean of 40.9.", "The mean plasma frequency is 1.65 eV for the majority spin and 1.61 eV for the minority spin, which add in squares. In these sums the two spins have 0.27 and 0.25 states per eV and atom, with root-mean-square velocities of 4.23 and 4.29 × 10⁵ m/s. With one relaxation time, the current's spin polarisation is 3%, in favour of the majority spin.", "The remaining notes are on the crystal's structure and ground state.", "The spin density's absolute value adds up to 1.38 μB per formula unit, and the moments within atomic spheres, without their signs, to 0.09. Before it's relaxed, this state lies 20 meV per atom below the one without spin. DFT often gives a metal weak moments that the real one lacks, so this one's may not be real.", "The energy above the hull has no value, since the competing phases weren't searched for spins that no one atom holds, which could lower them too. Another structure of this formula, one from Alexandria in space group Pnma, lies 33 meV per atom below the crystal's state without spin."]}, "run_times": {"this_property": ["r²SCAN single point with band energies, 3 runs (4 atoms, 1,152 k-points, spin-polarised): from 1.9 min (bands at 50 k-points) to 3.9 min (bands at 320 k-points) on 4 vCPUs (Intel Xeon), summing to 7.8 min.", "BoltzTraP2, band interpolation and Boltzmann transport, 2 runs (4 atoms, 10 bands): 5 s (115 irreducible k-points) and 6 s (50 irreducible k-points) on 4 vCPUs (AMD EPYC).", "Together these used 32 vCPU-minutes."]}}